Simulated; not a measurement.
{"formula": "Gd3ScO6", "space_group": "Cmc2_1", "property": "magnetic ordering temperature, exchange couplings and magnons", "method": {"name": "r²SCAN fit to collinear orders' energies, with a classical Monte Carlo", "program": "The DFT code and UppASD 6.0.2", "known_error": "Our tests had too few crystals with such spins to give its error."}, "notes": ["These values belong to the calculated collinear order, which may well not be the real one, and another order would have others.", "The couplings are from the energies of collinear orders, with the relaxed crystal held. 22 runs were made, in cells of up to 40 atoms. The k-meshes have 16 to 36 points.", "The model leaves out anisotropy, which can hold a collinear order against a small gain.", "The Curie–Weiss temperature is much rougher than an ordering temperature, and can have the wrong sign where couplings compete.", "A coupling's neighbours are the number of such pairs that an atom of its first site has, on average.", "With the same couplings, quantum spins S would have mean-field and Curie–Weiss temperatures (S + 1)/S times as large as these classical ones.", "The model leaves out the spins' dipolar energy, which matters where they order at a few kelvin.", "An element's sites are numbered as they come in the structure.", "The remaining notes are on the crystal's structure and ground state.", "The gap in r²SCAN is typically 20 to 30% too narrow, by our tests.", "r²SCAN can choose the wrong magnetic order, or give one to a crystal that really has none."], "caution": "Some of these results are doubtful; see the notes after them.", "values": {"neel_temperature_K": null, "mean_field_temperature_K": null, "curie_weiss_temperature_K": -21, "model_keeps_the_order": false, "magnon_bandwidth_meV": null, "mean_spins_with_what_they_induce_μB": {"Gd1": 7.0, "Gd2": 7.0}, "chief_couplings": [{"pair": "Gd2–Gd2", "distance_Å": 3.61, "neighbours": 1, "spins": "parallel", "J_meV": -0.92}, {"pair": "Gd2–Gd2", "distance_Å": 3.75, "neighbours": 2, "spins": "opposed", "J_meV": -0.53}, {"pair": "Gd2–Gd2", "distance_Å": 4.24, "neighbours": 2, "spins": "opposed", "J_meV": -0.02}, {"pair": "Gd2–Gd2", "distance_Å": 5.2, "neighbours": 2, "spins": "opposed", "J_meV": -0.06}, {"pair": "Gd2–Gd2", "distance_Å": 6.14, "neighbours": 2, "spins": "opposed", "J_meV": 0.02}, {"pair": "Gd1–Gd1", "distance_Å": 3.62, "neighbours": 2, "spins": "opposed", "J_meV": -0.82}, {"pair": "Gd1–Gd2", "distance_Å": 3.64, "neighbours": 2, "spins": "opposed", "J_meV": -1.06}, {"pair": "Gd1–Gd2", "distance_Å": 3.64, "neighbours": 2, "spins": "opposed", "J_meV": -0.63}, {"pair": "Gd1–Gd2", "distance_Å": 3.71, "neighbours": 2, "spins": "parallel", "J_meV": -0.77}, {"pair": "Gd1–Gd2", "distance_Å": 4.12, "neighbours": 2, "spins": "parallel", "J_meV": -0.15}]}, "structure": {"cell": {"a": 9.063, "b": 11.091, "c": 5.597}, "sites": [["Gd", "4a", 0, 0.1033, 0], ["Gd", "8b", 0.1993, 0.3877, 0.0514], ["Sc", "4a", 0, 0.3392, 0.5671], ["O", "4a", 0, 0.2777, 0.2264], ["O", "4a", 0, 0.4827, 0.8234], ["O", "8b", 0.1548, 0.25, 0.7412], ["O", "8b", 0.1599, 0.0135, 0.2743]], "relaxed_in": "r²SCAN", "starting_structure": "a calculated one from the Open Quantum Materials Database"}, "ground_state": {"method": "r²SCAN", "program": "dft", "energy_above_hull_meV_per_atom": 58, "magnetic_order": "antiferromagnetic", "kind_of_order_is_decided_in_this_method": false}, "notes_on_the_results": {"notes": ["They are fitted to E = −Σ J e·e over pairs of unit vectors, so a positive J favours parallel spins. There are 16 couplings, out to 6.2 Å, which take in those of longer bonds. Of the couplings, 6 are too small to tell from none, and taken as none. The fit misses the energies by 0.01 meV per spin, where those energies span 3.6 meV per spin.", "All of one atom's couplings add up to: Gd1 +3.16, Gd2 +1.03 meV. In such a sum each counts as positive where it favours this order. In the model, parallel spins lie 3.6 meV per spin above this order, with the structure held.", "Cooled in UppASD, the model ends in a spiral or canted state, 0.32 meV per spin below this order. That gain is 26.9% of the cooled state's energy. In that state the Gd2–Gd2 pairs at 3.61 Å that are parallel in this order have a mean cosine of −0.80, and the Gd1–Gd2 pairs at 3.71 Å that are parallel in this order have a mean cosine of −0.18.", "In a classical Monte Carlo (UppASD) the cooled state orders at 2.2 K, against 9.4 K in mean field. Since that state isn't the collinear order that was calculated, neither of its temperatures is given as a value.", "The remaining notes are on the crystal's structure and ground state.", "The crystal lies 58 meV per atom above another structure of this formula, one built by analogy with a form of Ho₃ScO₆, in space group R-3.", "The magnetic order is undecided, since the lowest states are too close to rank with confidence.", "The gap depends on the order: in r²SCAN and on the same k-points, another state, with a net moment of 7.0 μB per formula unit, has a gap that is 0.08 eV narrower."]}, "run_times": {"this_property": ["r²SCAN single point, 11 runs (spin-polarised): from 33 s (20 atoms, 36 k-points) to 90 s (40 atoms, 16 k-points) on 4 vCPUs (AMD EPYC), summing to 10 min.", "r²SCAN single point, 11 runs (spin-polarised): from 18 s (20 atoms, 36 k-points) to 91 s (40 atoms, 16 k-points) on 16 vCPUs, summing to 6.7 min.", "UppASD, classical Heisenberg Monte Carlo temperature scan with the model's ground state (6 spins and 36 couplings per cell, supercells of some thousands of spins): 62 s on 16 vCPUs (AMD EPYC).", "Together these used 2.7 vCPU-hours."]}}